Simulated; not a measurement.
{"what": "the Cl 2p, Hf 4f, Al 2p and O 1s XPS lines at a defect", "defect": "Cl in place of O", "place": "1.9 Å from the electrode's outer plane at interface 1", "stack": "amorphous HfO₂ between Ti₃AlC(001) electrodes", "series": ["XPS lines: Impurities in place of O at interface 1, in a stack of amorphous HfO₂ between Ti₃AlC(001) electrodes, by the element", "XPS lines: Cl in place of O at the interface, for amorphous HfO₂ between electrodes, by the electrode"], "model": "The clean cell has 285 atoms and an area of 139 Å², with sides of 11.8 and 11.8 Å. It repeats the electrode and the oxide with no vacuum, so it's a shorted capacitor with two interfaces, whose outer planes of metal are 18.5 Å apart. The electrode is 5 atomic planes of cubic antiperovskite Ti₃AlC(001), ending in its planes of Ti and Al, as a stand-in for TiAlC. It has r²SCAN's lattice. The oxide has its exact formula, with no further oxygen for the electrode. So thin a glass lies partly in layers along the electrodes. The learned potential PET-MAD melted the oxide and cooled it over 19 ps to its bulk's density, with springs that kept the electrode whole and the layers from mixing. r²SCAN took the lowest of 3 such stacks, tried 14 local disturbances on it (none of the last round lowered it by over 0.06 eV), and relaxed its atoms and period. It is one model, and a real interface has many structures. A barrier comes from a straight line through the oxide's inner potentials, extended towards the metal, though in a glass they can bend. ", "method": "XPS binding energies by ΔSCF in VASP 6.6.1, with plane waves to 420 eV and PAW potentials, in the meta-GGA r²SCAN, the meta-GGA LAK and the GGA PBEsol, each self-consistent. A binding energy is the total energy with one core electron taken from one atom, less the ground state's, with the atoms held. The valence electrons relax about the hole. The hole is spherical and has no spin, and the other core electrons are frozen, so there are no multiplets, spin–orbit splittings, satellites or widths. The structures were relaxed beforehand in our DFT code's r²SCAN. The runs have the one k-point (¼, ¼, 0), 0.2 eV of Gaussian smearing and no spin. The electron goes to the Fermi level, so the cell stays neutral. The hole's periodic images are removed by this study's own model of a Gaussian charge between grounded plates, with the oxide's calculated optical permittivity. The metal's electrons screen the hole, partly on its own atom, whose gain is counted in the bands within about 1 eV of the Fermi level. Holes are made only in the metal and within about 5.5 Å of it, since in so small a cell a further one and its images can pull the oxide's conduction band down to the Fermi level. The defect has the lowest form that a search found near its site, from starts that were built by rule or proposed by learned potentials. It's named as it was built, and its bonds show what it became. Only a few of the added and near atoms have a hole. Most near ones were picked for a bond to an added atom or for the largest change of their potential in our DFT code, so they aren't typical. The Fermi level sets its charge. Its own images are removed by that model too, with the static permittivity and a charge that is fitted to the far atoms' levels. The PAW files are Al_GW, C, Cl_GW, Hf_sv_GW, O and Ti_sv. Where mixing didn't settle, a run went on by direct minimisation, and any error from FEXCP is that first try's.", "known_errors": "Against measurements, this study's HSE06 values (r²SCAN's at metals) were off on average by 0.32 eV (28.4%) in 55 shifts of atoms at interfaces or defects (with the right sign in 50 of the 51 of 0.3 eV or more), 0.33 eV (12.1%) in 16 shifts between layers (with the right sign in 16 of the 16 of 0.3 eV or more) and 0.42 eV (42% of a typical shift of 1 eV) in 38 lines counted from another element's or from a metal's Fermi level. Our marks are 25% with nine right signs in ten for each of the first two groups, and 0.5 eV for the third. By those, the first misses. Without GeO₂'s values, whose miss led us to change Ge's PAW file, the first group was 0.29 eV (26.6%) off, and the first misses. 49 more measured values have no calculated one. A measured peak's assignment to a bonding is itself often inferred, and some were measured on another shell, as Ga's and Ge's 3d. Of the shifts in the first two groups, O's 12 were 0.50 eV (32.1%) off. As a test of the frozen core, HSE06's shifts between gas molecules were set against all-electron ΔSCF in PySCF: Cl 2p was, on average over 2 shifts, 0.04 eV (4%) too large; Hf 4f was, on average over 3 shifts, 0.29 eV (21%) too large; Al 2p was, on average over 2 shifts, 0.15 eV (12%) off; O 1s was, on average over 15 shifts, 0.02 eV (1%) off. The oxide's binding energies include this model's interface dipole, and are probably too high: against 18 measurements, such stacks' barriers for electrons in our DFT code's HSE06 were 0.8 eV off on average (25%) with oxidised interfaces and 1.3 eV (42%) with stoichiometric ones, mostly too low. In r²SCAN, in two stacks on Ru, a 4 × 4 mesh of k-points lowered the metal's line by 0.12 to 0.13 eV, which can be most of a metal atom's shift, and six of the oxide's by up to 0.06 eV (6% of a shift of 1 eV). In four stacks, twice the area moved eight of the oxide's lines by −0.07 to +0.12 eV. It raised most those whose hole draws part of an electron into the oxide, as happens where the barrier is low. ", "notes": ["No value is given where the hole and its periodic images pull an empty level of the oxide down to the Fermi level, and so draw electrons from the metal, which sudden photoemission need not do. That is so in r²SCAN, LAK and PBEsol for Hf241 in the clean stack and Hf200 in the clean stack.", "A hole within 3.5 Å of the metal can take much of an electron from it. Its value is then that of this well-screened state, which lies up to about 1 eV under the poorly screened one, may hold only part of the line's intensity, and doesn't count in a mean line. That is so in r²SCAN, LAK and PBEsol for Hf143 in the clean stack, Hf137 in the clean stack and Hf137 with the defect.", "With spin, our DFT code's r²SCAN gives some of the clean stack's atoms moments of up to 0.6 μB, which these runs lack."], "conventions": "A shift is positive where the binding energy is higher, and counts from a layer's mean line in the clean stack: Hf 4f and O 1s from that of the amorphous HfO₂ and Al 2p from that of the electrode. A mean line is that of the layer's regular inner atoms, with their mean initial state and the mean screening of up to three of them. In the oxide they are those 3 to 5.5 Å from the metal, which screens them more than it would a thick film, and so unevenly that this zero is uncertain by a few tenths of an eV. A shift's initial-state part is that of the core's Kohn–Sham level in the ground state, and its final-state part is the rest, which comes from how the hole is screened. Each binding energy is calculated as a difference from the same line in a gas, and put on an absolute scale by the measured Cl 2p₃/₂ at 207.22 eV in HCl (as given in Jolly, Lawrence Berkeley Laboratory report LBL-2565, 1974, on an old scale that is probably about 0.2 eV low), Al 2p at 79.33 eV in Al(C₅H₇O₂)₃ (as given in Schaaf, Lawrence Berkeley Laboratory preprint LBL-4176, 1975, on an old scale that is probably about 0.2 eV low) and O 1s at 539.9 eV in H₂O (as given in Huang, J. Chem. Theory Comput., 20, 7990, 2024). A shift uses no measured value. Bader charges are our DFT code's, in r²SCAN, without the hole. Atoms keep their numbers in the clean stack. A depth counts from the plane that divides two layers, which an interface's own atoms can lie on either side of. Added atoms follow the last. A change is an atom's binding energy with the defect, less its own in the clean stack. Places in Å count from the defect's centre, with z across the layers.", "mean_lines_of_the_clean_stack": [{"line": "Al 2p", "layer": "electrode", "inner_atoms": 8, "of_which_a_hole_counts_in_the_mean": 1, "shift_eV": "the zero", "Al 2p binding energy from the Fermi level, eV": {"r²SCAN": 72.15, "LAK": 72.19, "PBEsol": 72.46}, "standard_deviation_of_their_initial_state_shifts_in_PBEsol_eV": 0.05}, {"line": "Hf 4f", "layer": "amorphous HfO₂", "inner_atoms": 19, "of_which_a_hole_counts_in_the_mean": 0, "shift_eV": "the zero", "standard_deviation_of_their_initial_state_shifts_in_PBEsol_eV": 0.31}, {"line": "O 1s", "layer": "amorphous HfO₂", "inner_atoms": 40, "of_which_a_hole_counts_in_the_mean": 3, "shift_eV": "the zero", "O 1s binding energy from the Fermi level, eV": {"r²SCAN": 531.42, "LAK": 531.39, "PBEsol": 531.46}, "standard_deviation_of_their_initial_state_shifts_in_PBEsol_eV": 0.31, "part of the line that is screening by the other layers, in the continuum model, eV": -0.3}], "the_same_atoms_in_the_clean_stack": [{"atom": "Hf137", "place": "2.9 Å into the amorphous HfO₂ from the electrode's outer plane at interface 1", "bonds_angstrom": {"O218": 2.051, "O270": 2.057, "O208": 2.063, "O237": 2.137, "O179": 2.208, "O114": 2.21, "O201": 2.413}, "bader_charge": 2.7, "Hf 4f binding energy from the Fermi level, less that of gaseous HfF₄ from the vacuum, eV": {"r²SCAN": -8.19, "LAK": -8.02, "PBEsol": -8.24}, "its_gain_of_electrons_with_the_hole_in_r²SCAN": 0.52}, {"atom": "Al85", "place": "in the electrode's outer plane at interface 1", "bonds_angstrom": {"O237": 1.826, "Ti65": 2.757, "Ti63": 2.806, "Ti77": 2.835, "Ti68": 2.881, "Ti81": 3.083, "Ti84": 3.114, "Ti86": 3.123, "Ti88": 3.189}, "bader_charge": -0.21, "Al 2p shift, eV": {"r²SCAN": 0.71, "LAK": 0.68, "PBEsol": 0.67}, "parts_of_PBEsol's_shift_eV": {"initial_state": 0.59, "final_state": 0.08}, "Al 2p binding energy from the Fermi level, eV": {"r²SCAN": 72.86, "LAK": 72.87, "PBEsol": 73.13}}, {"atom": "O259", "place": "4.5 Å into the amorphous HfO₂ from the electrode's outer plane at interface 1", "bonds_angstrom": {"Hf206": 2.032, "Hf154": 2.04, "Hf111": 2.219, "Hf228": 2.801}, "bader_charge": -1.34, "O 1s shift, eV": {"r²SCAN": -0.37, "LAK": -0.39, "PBEsol": -0.35}, "parts_of_PBEsol's_shift_eV": {"initial_state": -0.44, "final_state": 0.09}, "O 1s binding energy from the Fermi level, eV": {"r²SCAN": 531.05, "LAK": 531.0, "PBEsol": 531.11}, "its_gain_of_electrons_with_the_hole_in_r²SCAN": 0.0}], "with_the_defect": [{"place": "1.9 Å into the amorphous HfO₂ from the electrode's outer plane at interface 1", "new_bonds_angstrom": {"Al85–Cl286": 2.24, "O109–Hf137": 2.41, "Hf137–Cl286": 2.63, "Hf154–Cl286": 2.59}, "broken_bonds_angstrom": {"Ti86–O140": 2.94, "Hf130–O248": 3.05}, "atoms_with_a_hole": [{"atom": "Cl286", "which": "added", "place": "1.9 Å into the amorphous HfO₂ from the electrode's outer plane at interface 1", "bonds_angstrom": {"Al85": 2.241, "Hf154": 2.587, "Hf137": 2.633}, "bond_angles_degrees": [88, 111, 126], "bader_charge": -0.9, "Cl 2p₃/₂ binding energy from the Fermi level, eV": {"r²SCAN": 200.48, "LAK": 200.52, "PBEsol": 200.37}, "its_gain_of_electrons_with_the_hole_in_r²SCAN": 0.0}, {"atom": "Hf137", "which": "bonded to the added Cl", "place": "3.1 Å into the amorphous HfO₂ from the electrode's outer plane at interface 1", "bonds_angstrom": {"O270": 2.017, "O218": 2.051, "O208": 2.099, "O114": 2.132, "O179": 2.21, "O109": 2.412, "O201": 2.547, "Cl286": 2.633}, "bader_charge": 2.67, "Hf 4f binding energy from the Fermi level, less that of gaseous HfF₄ from the vacuum, eV": {"r²SCAN": -7.97, "LAK": -7.8, "PBEsol": -8.04}, "its_gain_of_electrons_with_the_hole_in_r²SCAN": 0.54, "change_eV": {"r²SCAN": 0.21, "LAK": 0.22, "PBEsol": 0.2}, "parts_of_PBEsol's_change_eV": {"initial_state": 0.25, "final_state": -0.05}}, {"atom": "Al85", "which": "bonded to the added Cl", "place": "0.3 Å into the electrode from the electrode's outer plane at interface 1", "bonds_angstrom": {"Cl286": 2.241, "Ti65": 2.659, "Ti77": 2.669, "Ti63": 2.674, "Ti68": 2.686, "Ti81": 3.023, "Ti88": 3.093, "Ti84": 3.175, "Ti86": 3.196}, "bader_charge": -0.54, "Al 2p shift, eV": {"r²SCAN": 0.43, "LAK": 0.41, "PBEsol": 0.4}, "parts_of_PBEsol's_shift_eV": {"initial_state": 0.48, "final_state": -0.08}, "Al 2p binding energy from the Fermi level, eV": {"r²SCAN": 72.58, "LAK": 72.6, "PBEsol": 72.86}, "change_eV": {"r²SCAN": -0.28, "LAK": -0.27, "PBEsol": -0.27}, "parts_of_PBEsol's_change_eV": {"initial_state": -0.11, "final_state": -0.16}}, {"atom": "O259", "which": "3.2 Å from the defect's centre", "place": "4.5 Å into the amorphous HfO₂ from the electrode's outer plane at interface 1", "bonds_angstrom": {"Hf154": 2.034, "Hf206": 2.064, "Hf111": 2.343, "Hf228": 2.464}, "bader_charge": -1.34, "O 1s shift, eV": {"r²SCAN": -0.18, "LAK": -0.2, "PBEsol": -0.17}, "parts_of_PBEsol's_shift_eV": {"initial_state": -0.17, "final_state": 0.0}, "O 1s binding energy from the Fermi level, eV": {"r²SCAN": 531.25, "LAK": 531.2, "PBEsol": 531.29}, "its_gain_of_electrons_with_the_hole_in_r²SCAN": 0.0, "change_eV": {"r²SCAN": 0.2, "LAK": 0.19, "PBEsol": 0.18}, "parts_of_PBEsol's_change_eV": {"initial_state": 0.27, "final_state": -0.09}}], "near_atoms_angstrom": {"Cl286": [0.0, 0.0, 0.0], "Al85": [0.12, -0.33, -2.21], "Hf154": [-1.48, 1.76, 1.19], "Hf137": [-1.42, -1.88, 1.18], "O201": [0.87, -1.3, 2.13], "O208": [-1.77, -0.05, 2.16], "O185": [-0.09, 2.96, 0.27], "O145": [2.95, -0.58, 0.17], "O259": [-0.07, 1.72, 2.65], "O218": [-2.97, -1.09, 0.08], "O179": [0.08, -3.17, 0.21], "Hf170": [2.06, -2.37, 0.76], "O106": [2.24, 1.73, 1.75], "Ti84": [0.1, 2.82, -1.78], "Hf111": [1.74, 0.29, 3.05], "Ti86": [-3.04, -0.53, -1.83], "Ti81": [3.12, -0.4, -1.83]}, "PBEsol's initial-state changes of the near atoms' lines, with no hole, eV": {"Al85 2p": -0.11, "Hf154 4f": 0.2, "Hf137 4f": 0.25, "O201 1s": 0.0, "O208 1s": 0.2, "O185 1s": 0.08, "O145 1s": 0.01, "O259 1s": 0.27, "O218 1s": 0.18, "O179 1s": 0.02, "Hf170 4f": 0.12, "O106 1s": 0.07, "Ti84 2p": 0.1, "Hf111 4f": 0.16, "Ti86 2p": -0.14, "Ti81 2p": 0.03}}], "agreement_of_the_functionals_on_the_changes": {"margin": 0.1, "all methods": {"on_each_atom's_sign": {"agree": 3, "disagree": 0}, "on_each_pair's_order": {"agree": 2, "disagree": 0, "too_close_to_tell": 1}}, "LAK against r²SCAN": {"on_each_atom's_sign": {"agree": 3, "disagree": 0}, "on_each_pair's_order": {"agree": 2, "disagree": 0, "too_close_to_tell": 1}, "mean_difference": 0.00333, "mean_absolute_difference_as_percent_of_the_mean_size": 4.3, "mean_absolute_difference_in_changes_between_atoms_as_percent_of_their_mean_size": 4.1}, "PBEsol against r²SCAN": {"on_each_atom's_sign": {"agree": 3, "disagree": 0}, "on_each_pair's_order": {"agree": 2, "disagree": 0, "too_close_to_tell": 1}, "mean_difference": -0.00667, "mean_absolute_difference_as_percent_of_the_mean_size": 5.8, "mean_absolute_difference_in_changes_between_atoms_as_percent_of_their_mean_size": 6.1}}, "median minutes for one hole on 32 CPUs, with each functional starting from the last one's orbitals": {"PBEsol": 20.6, "r²SCAN": 14.3, "LAK": 17.8}, "run_times": ["single points of the ground state in VASP, in PBEsol, then r²SCAN, then LAK, 2 runs (285 atoms): 3,528 to 4,732 s each on 32 vCPUs (AMD EPYC).", "single points with a core hole in VASP, in PBEsol, then r²SCAN, then LAK, 14 runs (285 atoms): 1,842 to 8,550 s each on 32 vCPUs (AMD EPYC, Intel Xeon)."]}